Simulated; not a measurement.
{"formula": "C4H4MnN8O2", "space_group": "P2_1/c", "property": "lattice thermal conductivity", "of": {"temperature_K": 600}, "method": {"name": "the phonons' Boltzmann equation with three-phonon, four-phonon and isotope scattering but none by spins, and wave-like tunnelling between branches, on forces from r²SCAN+rVV10", "program": "The DFT code, phono3py 4.13 and FourPhonon 1.3, with our own scripts for the force constants", "known_error": "In our tests near 300 K, some in PBEsol, crystals that were too anharmonic for this method or had imaginary modes came out at 0.3 to 4 times the measured value."}, "notes": ["The forces are those of the antiferromagnetic state that was calculated, at 0 K. Heat that the spins carry is left out, and so is their scattering of phonons. That scattering would lower the lattice's part, above all where the spins are disordered. In our test at 300 K, MnF₂, MnO and MnTe, and NiO and Fe₂O₃ with a U, came out at 0.7 to 1.4 times their measured conductivities, but Cr₂O₃ at 3.4 times.", "An element's sites are numbered in the order in which the structure lists them.", "Wavevectors q are in the reciprocal axes of the conventional cell.", "The remaining notes are on the crystal's structure and ground state.", "r²SCAN makes azides too stable beside N₂. So an azide can seem stable though the real one would release energy by giving off N₂.", "Without a U, the gap in r²SCAN+rVV10 of a compound with moments on an open d shell can be several times too narrow.", "r²SCAN+rVV10 can choose the wrong magnetic order, or give one to a crystal that really has none."], "caution": "Some of these results are doubtful; see the notes after them.", "values": {"conductivity_W_per_m_K": null}, "structure": {"cell": {"a": 6.268, "b": 9.947, "c": 6.425, "beta": 99.32}, "sites": [["Mn", "2a", 0, 0, 0], ["C", "4e", 0.372, 0.1101, 0.495], ["C", "4e", 0.4761, 0.0618, 0.6832], ["O", "4e", 0.2935, 0.0936, 0.1333], ["N", "4e", 0.0165, 0.6409, 0.7519], ["N", "4e", 0.097, 0.7463, 0.7926], ["N", "4e", 0.1748, 0.6482, 0.3376], ["N", "4e", 0.3961, 0.0484, 0.3125], ["H", "4e", 0.2685, 0.1973, 0.4837], ["H", "4e", 0.4606, 0.1047, 0.8346]], "relaxed_in": "r²SCAN+rVV10", "starting_structure": "a measured one from the Crystallography Open Database"}, "ground_state": {"method": "r²SCAN+rVV10", "program": "dft", "energy_above_hull_meV_per_atom": 520, "magnetic_order": "antiferromagnetic"}, "notes_on_the_results": {"notes": ["The conductivity isn't settled, since the calculation gives its phonons a mean width of 42.2% of their frequencies, counting none as over 100%, which is too wide for the method, whose limit is 8%. That width may be the method's error, since the crystal has stiff bonds, with phonons up to 3245 cm⁻¹, and where such bonds swing, as in a molecular ion, this method can overstate four-phonon scattering. Without four-phonon scattering, whose calculated rates are unsure once they are so high, the mean width would be 4.7%. The fitted force constants give no imaginary phonon.", "The solution itself came to 1.57 W/(m K), as a mean over directions. That and the figures below may be far off, and count as no values. In our tests, crystals that were too anharmonic mostly came out at 0.4 to 0.9 times their measured conductivities, but CuI at 4 times. The force constants were fitted to the forces in 36 randomly displaced supercells, with Born charges found by perturbation theory with PBEsol+U, on the crystal as relaxed in that, with a U of 3.9 eV on Mn.", "By direction, the solution came to 0.94 W/(m K) along a, 2.18 along b and 1.47 along c, and its principal values are 0.84, 1.68 and 2.18. The lowest lies 20° from a.", "The heat capacity is 2.83 MJ/(m³ K). In displacements as large as classical thermal motion's, the cubic forces are 20% of the harmonic ones. The strongest bonds set that figure, which says little of a loosely held atom. Over all the modes, most of which carry little heat, the phonons' widths are on average 42.2% of their frequencies, and would be 4.7% without four-phonon scattering. Four-phonon collisions make 69% of the scattering of those that carry the heat.", "Half of the heat is carried by phonons below 54 cm⁻¹, and nine tenths below 315, in a spectrum that reaches 3245 and whose widest gap runs from 2202 to 3208. Half is carried by free paths of over 0.47 nm, in modes that hold 1.0% of the heat capacity. Half is carried by phonons that are faster than 2.3 km/s, and half by those that live longer than 0.24 ps. These medians follow whichever modes still carry the heat, so more scattering can raise them. Those figures are of the mean over directions. In the worst one, half of the heat is carried by modes that hold 0.13% of the heat capacity, and the carriers' velocities have a median component that way of 1.7 km/s, and their lifetimes a median of 1.2 ps. In the best, those are 0.67%, 1.4 km/s and 0.16 ps.", "By frequency, in steps of 50 cm⁻¹ from zero, the shares of the heat are 48, 15, 5, 3, 10, 8, 5, 0 and 1%, with 5% above 450. By branch, counted from the lowest at each wavevector, the first 6 carry 16, 19, 18, 2, 6 and 1%, and the other 108 together 38%.", "These are the 8 modes with the largest shares of the heat on this mesh of 147 wavevectors, each with its number of equivalent wavevectors, its frequency, speed and lifetime, and their joint share: branch 3 at q = (1/7, 0, 0), ×2, 32 cm⁻¹, 4.2 km/s, 1.4 ps, 5.8%; branch 3 at q = (0, 0, 1/7), ×2, 35 cm⁻¹, 4.6 km/s, 1.2 ps, 5.6%; branch 2 at q = (0, 0, 1/7), ×2, 15 cm⁻¹, 2.4 km/s, 3.6 ps, 4.6%; branch 1 at q = (1/7, 0, 0), ×2, 11 cm⁻¹, 1.9 km/s, 5.3 ps, 4.1%; branch 3 at q = (1/7, 0, −1/7), ×2, 32 cm⁻¹, 3.1 km/s, 1.5 ps, 3.2%; branch 1 at q = (1/7, 0, −1/7), ×2, 19 cm⁻¹, 2.6 km/s, 2.0 ps, 2.9%; branch 2 at q = (0, 1/3, 1/7), ×4, 35 cm⁻¹, 3.5 km/s, 0.31 ps, 2.1%; branch 2 at q = (1/7, 0, −1/7), ×2, 23 cm⁻¹, 2.5 km/s, 1.3 ps, 1.8%. The modes nearest Γ also stand for the longer waves that the mesh misses, so their shares, and those of the lowest frequencies, depend on the mesh. The four-phonon rates are sampled at random, so the lifetime and share of a mode that is scattered mostly that way can be far off.", "It would be 35% higher without four-phonon scattering, the same with one isotope of each element, and the same by relaxation times, which treat every collision as resisting the flow. Tunnelling between modes gives 94% of it, or 1.5 W/(m K), which is left out of the shares of the heat above. In grains of 100 nm, whose walls scatter every phonon, it is 1.57 W/(m K), or 100% as much. That includes 1.5 W/(m K) of tunnelling, which was calculated again with the walls' scattering added to the modes' widths. Of the heat in those grains, tunnelling aside, half is carried below 56 cm⁻¹ and nine tenths below 317, and the lowest three branches carry 52%. With tunnelling, the conductivity within such a grain is 0.94 W/(m K) along a, 2.18 along b and 1.47 along c. Tunnelling isn't calculated again for the mean values without four-phonon scattering and with one isotope of each element, but is held at 1.5 W/(m K).", "By the fitted force constants, the lowest optical mode at Γ is 44 cm⁻¹, with 40% of its kinetic energy on N (18% on N1 and 13% on N4), 22% on C (11% on C1 and 11% on C2), 21% on Mn and 15% on O; and the lowest mode of the waves that double the cell, at q = (0, 1/2, 0), is 26 cm⁻¹, with 42% of its kinetic energy on N (13% on N1 and 12% on N4), 22% on Mn, 20% on C (10% on C1) and 14% on O. Under 40 cm⁻¹ the fit can be off by tens of cm⁻¹, and can hide a weak instability. A mode can be low because its atoms are heavy, so these shares needn't show which atom is held most loosely.", "At 600 K its phonons are strongly damped. Heat then also shifts their frequencies, which is left out, and can change the value by a third or more. The widths and the four-phonon share may be too high, and the conductivity too low, since the crystal has stiff bonds, with phonons up to 3245 cm⁻¹, and where such bonds swing, as in a molecular ion, this method can overstate four-phonon scattering. Hydrogen's zero-point motion is large, and its effect on the force constants is left out. In our test, r²SCAN gave LiH 1.5 times its measured conductivity, and NaH 3 times a pressed pellet's.", "In its harmonic spectrum, by frozen waves, a mode at Γ or on the zone's boundary is too soft, beside the calculation's noise, to be sure of its frequency or that it's real."]}, "run_times": {"this_property": ["Drawing of randomly displaced supercells: 10 s on 4 vCPUs (Intel Xeon).", "r²SCAN+rVV10 single point, 40 runs (spin-polarised): from 40 s (228 atoms, 4 k-points) to 5.8 min (380 atoms, 2×2×2 k-mesh) on 16 vCPUs (AMD EPYC), summing to 59 min.", "PBEsol+U single point, 2 runs (76 atoms, spin-polarised): 15 s (16 k-points) and 25 s (54 k-points) on 16 vCPUs (AMD EPYC).", "PBEsol+U relaxation, 2 runs (76 atoms, 16 k-points, spin-polarised): 20 s (2 steps) and 2.6 min (17 steps) on 16 vCPUs.", "PBEsol+U single point with band energies, 2 runs (76 atoms, 54 k-points, spin-polarised): 44 s (bands at 25 k-points) and 50 s (bands at 35 k-points) on 16 vCPUs (AMD EPYC).", "PBEsol+U DFPT permittivity and Born charges with their ground state (76 atoms, 16 k-points, further k-points of its own for the field's response, spin-polarised): 3.3 min on 16 vCPUs (AMD EPYC).", "phono3py and FourPhonon, phonon Boltzmann transport with three-phonon scattering and randomly sampled four-phonon processes, after a fit of force constants to given forces (38 atoms, 147 three-phonon q-points): 15 min on 16 vCPUs (Intel Xeon).", "Together these used 22 vCPU-hours."]}}